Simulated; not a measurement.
{"formula": "Ba2TaVS6", "space_group": "C2/m", "property": "magnetic ordering temperature, exchange couplings and magnons", "method": {"name": "r²SCAN linear response, with a classical Monte Carlo", "program": "The DFT code and UppASD 6.0.2", "known_error": "On insulators it came within a fifth of the measured ordering temperature for 10 of 16 in our first test, but within a quarter for only 3 of 11 in a second, where it gave 0.5 to 5 times the measured one."}, "notes": ["These values belong to the calculated collinear order, which may well not be the real one, and another order would have others.", "The spins are turned slightly, with all the electrons free to relax, and the energy is mapped on E = −Σ J e·e over pairs of unit vectors, so a positive J favours parallel spins.", "The magnons are from linear spin-wave theory without anisotropy.", "The response is on a k-mesh of 36 points, with 412 empty bands and a smearing of 0.05 eV.", "The Curie–Weiss temperature is much rougher than an ordering temperature, and can have the wrong sign where couplings compete.", "A coupling's neighbours are the number of such pairs that an atom of its first site has, on average.", "With the same couplings, quantum spins S would have mean-field and Curie–Weiss temperatures (S + 1)/S times as large as these classical ones.", "The values leave out spin–orbit coupling.", "The remaining notes are on the crystal's structure and ground state.", "r²SCAN can choose the wrong magnetic order, or give one to a crystal that really has none."], "caution": "Some of these results are doubtful; see the notes after them.", "structure": {"cell": {"a": 11.902, "b": 6.807, "c": 12.315, "beta": 112}, "sites": [["Ba", "4i", 0.1282, 0, 0.3698], ["Ba", "4i", 0.2869, 0, 0.8753], ["Ta", "2a", 0, 0, 0], ["Ta", "2d", 0, 0.5, 0.5], ["V", "4i", 0.425, 0, 0.2448], ["S", "4i", 0.2186, 0, 0.0991], ["S", "4i", 0.3664, 0, 0.6087], ["S", "8j", 0.016, 0.2507, 0.8654], ["S", "8j", 0.1224, 0.2537, 0.6397]], "relaxed_in": "r²SCAN", "starting_structure": "a calculated one from the Alexandria database"}, "values": {"neel_temperature_K": 63, "mean_field_temperature_K": 174, "curie_weiss_temperature_K": -184, "model_keeps_the_order": true, "magnon_bandwidth_meV": 52, "fastest_magnon_speed_km_per_s": 34, "slowest_magnon_speed_km_per_s": 10, "mean_spins_with_what_they_induce_μB": {"V": 1.79}, "chief_couplings": [{"pair": "V–V", "distance_Å": 5.86, "neighbours": 1, "spins": "opposed", "J_meV": -31.9}, {"pair": "V–V", "distance_Å": 6.81, "neighbours": 2, "spins": "opposed", "J_meV": -4.8}, {"pair": "V–V", "distance_Å": 6.81, "neighbours": 2, "spins": "parallel", "J_meV": -0.7}, {"pair": "V–V", "distance_Å": 6.86, "neighbours": 4, "spins": "opposed", "J_meV": -1.3}, {"pair": "V–V", "distance_Å": 6.9, "neighbours": 1, "spins": "parallel", "J_meV": -0.6}, {"pair": "V–V", "distance_Å": 8.63, "neighbours": 2, "spins": "parallel", "J_meV": 0.44}]}, "ground_state": {"method": "r²SCAN", "program": "dft", "energy_above_hull_meV_per_atom": 25, "magnetic_order": "antiferromagnetic", "kind_of_order_is_decided_in_this_method": false}, "notes_on_the_results": {"notes": ["In this calculation it is an insulator, with a gap of 0.25 eV. That is judged on a k-mesh, between whose points so narrow a gap may close.", "All of one atom's couplings add up to: V +44.9 meV. In such a sum each counts as positive where it favours this order. The model fades them out between 7 and 14 Å, and each sum is of the faded ones, though the chief couplings are given whole. In the model, parallel spins lie 46 meV per spin above this order, with the structure held.", "In the model this order is stable against every small turn, so no spiral, canting or other order lies lower.", "The remaining notes are on the crystal's structure and ground state.", "The crystal's relaxation began in space group R-3m with 20 atoms in the primitive cell, and didn't keep that symmetry.", "The magnetic order is undecided, since the states that were compared may fill their orbitals differently.", "The ground state's band edges weren't searched for again with spin–orbit coupling, so its gap with that may be too wide.", "Calculated moments can open a gap as narrow as this crystal's in one that is really a metal, as r²SCAN's do in TaSe₂, though a real gap may also be wider."]}, "run_times": {"this_property": ["r²SCAN single point (40 atoms, 16 k-points, spin-polarised, light settings): 14 s on 16 vCPUs (AMD EPYC).", "r²SCAN single point with exchange couplings (40 atoms, 36 k-points, spin-polarised): 9.3 min on 32 vCPUs (AMD EPYC).", "UppASD, classical Heisenberg Monte Carlo temperature scan with the model's ground state and spin waves (4 spins and 102 couplings per cell, supercells of some thousands of spins): 23 s on 16 vCPUs (AMD EPYC).", "Together these used 5.1 vCPU-hours."]}}